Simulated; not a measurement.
{"material": "amorphous Sn₇₁Mg₂₂Ga₇ oxide", "nominal_atomic_percent": {"Ga": 2.55, "Mg": 8.01, "O": 63.57, "Sn": 25.87}, "how_its_cells_were_made": "The learned potential PET-MAD-S 1.6 cooled 6 melts of about 99 atoms (starting temperature 3400 to 3700 K) at 75 to 82 K/ps, with its pressure corrected to DFT's, to 45% of their starting temperature, and then to 300 K in a few ps. VASP, in r²SCAN+rVV10 without spin, then relaxed each glass's atoms and volume at 0 K. Springs kept the hot anions from pairing. So fast a quench leaves more disorder than a real glass has, and the composition may really crystallise or unmix.", "cell": "Number 4 of 6. One cell's values scatter about the glass's.", "atoms_in_the_cell": {"Ga": 2, "Mg": 8, "O": 63, "Sn": 26}, "structure": {"method": "A learned potential's quench, last relaxed in r²SCAN+rVV10 by our DFT code.", "cubic_cell_side_angstrom": 10.604, "positions_angstrom": {"Ga": [[6.15, 9.56, 9.06], [0.44, 4.99, 2.74]], "Mg": [[10.14, 8.12, 2.08], [3.47, 8.84, 7.59], [1.31, 8.59, 4.75], [6.23, 4.5, 4.59], [4.74, 1.26, 0.45], [1.52, 3.92, 6.09], [10.26, 4.23, 9.8], [8.89, 8.87, 7.21]], "O": [[9.94, 8.18, 5.37], [6.57, 3.52, 8.66], [8.14, 2.0, 6.65], [9.94, 10.49, 6.29], [2.74, 2.63, 7.29], [2.6, 7.26, 3.96], [1.1, 5.62, 9.51], [3.09, 0.08, 10.51], [3.73, 0.93, 2.24], [4.6, 8.68, 9.21], [4.21, 4.89, 9.24], [1.55, 2.08, 2.33], [4.83, 7.83, 6.38], [0.88, 0.51, 8.63], [6.68, 8.31, 0.77], [8.92, 0.15, 8.97], [8.4, 1.3, 1.51], [2.67, 10.15, 4.1], [2.31, 4.82, 2.47], [7.59, 0.95, 4.28], [4.63, 5.66, 4.17], [6.35, 0.47, 7.97], [6.09, 0.24, 2.26], [5.26, 3.03, 3.41], [0.28, 9.62, 3.29], [1.33, 8.89, 0.96], [7.49, 9.5, 5.83], [4.97, 0.05, 5.11], [7.49, 8.47, 8.66], [0.01, 4.3, 4.39], [7.52, 6.37, 4.19], [10.27, 4.03, 1.31], [2.68, 2.74, 4.69], [1.59, 3.0, 9.9], [5.85, 5.01, 6.6], [3.94, 8.57, 1.9], [9.98, 1.52, 3.78], [0.1, 2.66, 6.46], [0.28, 0.57, 0.79], [8.0, 6.95, 6.7], [1.99, 8.43, 9.02], [9.09, 5.65, 8.97], [6.5, 0.26, 10.4], [2.14, 7.81, 6.51], [10.1, 8.18, 8.64], [6.63, 5.98, 9.57], [8.65, 6.52, 1.26], [6.55, 2.81, 0.64], [9.18, 2.7, 9.19], [3.09, 5.01, 6.73], [5.76, 8.22, 3.67], [10.46, 6.61, 3.28], [3.98, 3.61, 0.95], [3.13, 6.51, 0.58], [8.52, 4.59, 6.02], [3.22, 0.1, 7.34], [9.24, 8.95, 0.42], [0.39, 5.73, 6.58], [5.19, 2.34, 6.19], [4.47, 2.16, 9.26], [5.64, 5.8, 1.71], [7.86, 3.57, 3.65], [8.35, 8.98, 2.93]], "Sn": [[4.57, 3.68, 7.61], [6.61, 0.82, 6.04], [3.75, 6.47, 2.51], [2.59, 4.64, 10.41], [8.22, 7.23, 10.02], [9.22, 2.92, 5.07], [6.88, 2.13, 2.68], [6.59, 7.74, 5.5], [0.95, 6.95, 8.02], [0.1, 9.75, 9.89], [9.9, 1.37, 7.68], [9.57, 6.19, 5.17], [1.77, 0.01, 2.18], [10.22, 2.12, 1.84], [3.32, 2.97, 2.81], [4.6, 9.9, 3.29], [9.24, 10.13, 4.45], [7.53, 5.18, 7.74], [7.08, 7.13, 2.37], [7.67, 10.0, 1.27], [3.51, 6.53, 5.61], [2.64, 1.41, 8.95], [7.4, 1.77, 9.31], [5.71, 4.55, 0.02], [3.18, 8.57, 0.02], [3.43, 1.27, 5.78]]}}, "density": {"method": "The volume that VASP's r²SCAN+rVV10 gave after the learned potential's quench.", "known_error": "It was 4% from the measured density (root mean square) in 45 oxide glasses and dense films.", "g_per_cm3": 6.17}, "thermal_conductivity": {"method": "Calculated by the harmonic theory of Allen and Feldman, in r²SCAN+rVV10 without spin, by our plane-wave PAW DFT code. That relaxed the cell's atoms again at its volume, to 0.003 eV/Å, and found its force constants by perturbation theory, at 500 eV and Γ. They were interpolated to 4×4×4 wavevectors, with the long-ranged forces of the Born charges. A mode's diffusivity sums its couplings to the others by the heat flux, and we gave that sum's delta function a Gaussian's standard deviation of 1.2 meV, which is four spacings of the lower half of the modes. The modes have Bose–Einstein statistics, and the structure is frozen at every temperature. Anharmonicity, the long free paths of sound waves, any electrons' heat and a film's interfaces are left out.", "known_error": "It usually reads low, and it failed its check on films. For about 55 bulk oxide glasses at room temperature, it gave a median 0.8 of the measured value, and 0.65 to 1.1 for eight in ten. About a quarter of those were measured as diffusivities, which we multiplied by our own heat capacities. For 19 oxide and nitride films the median was 0.8 too, but that range was 0.5 to 1.6, and it predicted the changes between one laboratory's films no better than assuming none. In–Zn and In–Ga–Zn oxides read 0.45 to 0.75, and no oxide of Hf or Zr could be checked. Other temperatures are nearly unchecked, and the cold values can be much lower still, as Si₃N₄'s was at 100 K.", "at_300_k_w_per_m_k": 0.923, "along_x_y_and_z_at_300_k_w_per_m_k": [0.923, 0.888, 0.957], "by_temperature_w_per_m_k": {"100 K": 0.469, "150 K": 0.647, "200 K": 0.773, "250 K": 0.861, "300 K": 0.923, "400 K": 0.999, "500 K": 1.04, "600 K": 1.07}}, "dielectric_response": {"method": "Perturbation theory in r²SCAN+rVV10 by our DFT code, on a shifted 2×2×2 mesh, with the ions' part from the harmonic modes at Γ. One soft mode can dominate that part in a cell.", "known_error": "These weren't themselves checked against measurements. In 356 oxide cells both constants were a median 2% above those of a method in VASP, whose static constant erred by about 25% against measured oxides. That one was 1.6 to 1.8 times too high for five of nine films with much La or Zr, and only 0.4 to 0.6 of the four highest measured constants, those of Nb₂O₅, SrTa₂O₆, LaLuO₃ and a bismuth borate.", "electronic_dielectric_constant": 4.1, "static_dielectric_constant": 18.2, "mean_born_charges_e": {"Ga": 2.91, "Mg": 2.18, "O": -2.06, "Sn": 4.08}}, "run_times": ["r²SCAN+rVV10 relaxation, perturbation theory with a field and Allen–Feldman sums in our DFT code (99 atoms): 663 s on 16 vCPUs (AMD EPYC)."]}